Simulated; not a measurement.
{"formula": "Y2IrTe", "space_group": "R3m", "property": "optical response and colour of a metal", "method": {"name": "r²SCAN+rVV10", "program": "dft", "known_error": "In our tests on 21 metals, its reflectance near 633 nm missed the measured one by 4 percentage points in the median, but by 19 to 28 in copper, TiN and AuAl₂, and in an earlier test by 38 in VN."}, "notes": ["The spectrum is that of independent particles, without local fields or spin–orbit coupling. The free electrons' damping isn't calculated, but taken as 0.1 eV. The transitions between bands are smeared by 0.1 eV, and their lifetimes, which would smooth peaks and dips, are left out.", "A reflectance is a flat surface's at normal incidence, and the colour is that of its mirror reflection in daylight. They and ε are means over polarisations. The film is free-standing and has that mean ε, and the sunlight is AM1.5G. The sphere is far smaller than the wavelength, and a value for a range is a mean over photon energy. The dip is the lowest clear local minimum from 390 to 750 nm, and its place is only rough.", "The lowest plasmon is taken as the first energy at which ε₁ rises through zero with an ε₂ under 2, or under 5 if that zero is sharp. The strongest peak of energy loss can lie far higher."], "values": {"unscreened_plasma_energy_of_free_electrons_eV": 3.27, "least_unscreened_plasma_energy_over_polarisations_eV": 3.08, "polarisation_of_plasmon_and_onset": "none, as they are those of the mean ε", "lowest_plasmon_eV": 0.71, "interband_onset_eV": 0.75, "width_of_clear_window_above_plasmon_eV": 0.04, "reflectance_percent": {"450 nm": 40, "550 nm": 37, "633 nm": 38, "650 nm": 39}, "permittivity_at_633_nm": {"ε1": 6.8, "ε2": 10}, "dip_in_reflectance": {"wavelength_nm": 580, "reflectance_percent": 33}, "interband_ε2": {"0.5 eV": 0.0, "0.75 eV": 1.0, "1 eV": 7.0, "1.25 eV": 14, "1.5 eV": 14, "2 eV": 9.7, "3 eV": 13, "5 eV": 9.4}, "colour_CIELAB": {"L*": 67, "a*": -2, "b*": -4, "C*": 5}, "sunlight_absorbed_by_an_opaque_piece_percent": 59, "daylight_through_a_10_nm_film_percent": 38, "width_of_hyperbolic_range_eV": 0.0, "absorption_of_a_small_sphere_in_water_um2_per_um3": {"400 to 700 nm": 11, "700 to 1350 nm": 5.1}, "mean_interband_ε2_from_800_to_2500_nm": 7.5}, "structure": {"cell": {"a": 4.13, "c": 21.439}, "sites": [["Y", "3a", 0, 0, 0], ["Y", "3a", 0, 0, 0.1957], ["Ir", "3a", 0, 0, 0.5962], ["Te", "3a", 0, 0, 0.4322]], "relaxed_in": "r²SCAN+rVV10", "starting_structure": "a calculated one from the Alexandria database"}, "ground_state": {"method": "r²SCAN+rVV10", "program": "dft", "energy_above_hull_meV_per_atom": 107, "magnetic_order": "none"}, "notes_on_the_results": {"notes": ["The free electrons' plasma energy is 3.27 eV (3.4 across c and 3.1 along c). With the transitions between bands, the lowest plasmon lies at 0.71 eV, where the mean ε₁ rises through zero and ε₂, with the free electrons' part, is 3.5. With such a loss a zero counts only if its width is under a fifth of its energy, and this one's width is 0.09 eV, which depends on the assumed damping. By axis, the lowest plasmons are: 0.74 eV across c and 0.65 eV along c.", "Up to 8 eV, the mean ε₂ of the transitions between bands has local peaks of 15 at 1.4 eV, 15 at 2.6 eV, 14 at 3.1 eV and 13 at 4.0 eV. It first reaches 1 at 0.75 eV. It stays under 1 from the plasmon up to 0.75 eV, which is a clear window of 0.04 eV, less than the transitions are smeared by.", "At 633 nm, depending on the polarisation, it reflects 39% across c and 36% along c, a contrast of 2 points by the unrounded values.", "Between 0.5 and 5 eV, a small sphere of it in water absorbs with its most prominent peak at 0.69 eV, where its cross-section for each volume is 14 μm² per μm³ and ε is −3.7 + 3.7i for the polarisation that absorbs most. By 5 eV that cross-section has risen further, to 45. The sphere's plasmon needs ε₁ near −3.5 and a small ε₂.", "From 4.00 eV to 4.63 eV, ε₁ is negative for one polarisation and positive for another, and that is the widest of several such stretches. But to count as hyperbolic it has to be larger in size than ε₂ in both, and no such range is 0.05 eV wide. Within that stretch it comes nearest at 4.20 eV, where ε is 2.9 + 11i across c and −2.1 + 12i along c."]}, "run_times": {"this_property": ["r²SCAN+rVV10 single point with independent-particle optics (4 atoms, 578 k-points, 289-point k-mesh for the optics, 73 bands, k·p interpolation between the k-points): 36 s on 4 vCPUs (Intel Xeon)."]}}